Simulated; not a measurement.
{"formula": "K2GeSi6O15", "space_group": "Cc", "property": "effective masses", "method": {"name": "r²SCAN without spin–orbit coupling or phonons, as the bare bands' conductivity masses, averaged over each edge's carriers at 300 K", "program": "The DFT code and BoltzTraP2 26.3.1", "known_error": "We have no test on bands as narrow as its holes', whose masses depend strongly on the functional, and whose real carriers often hop as small polarons, while in our tests the electrons' masses of 12 semiconductors were 8% off HSE06's."}, "notes": ["A carrier's mass is the harmonic mean over directions.", "The distance to the next band is the least at one k-point, among the states within 0.1 eV of the edge.", "Values are capped at 50 mₑ. A heavier mass is only rough, and the interpolation's noise can make it far too light.", "Coordinates of k are in the reciprocal axes of the conventional cell.", "The remaining notes are on the crystal's structure and ground state.", "The gap in r²SCAN is typically 20 to 30% too narrow, by our tests."], "structure": {"cell": {"a": 12.576, "b": 7.165, "c": 14.807, "beta": 106.89}, "sites": [["K", "4a", 0, 0.0579, 0], ["K", "4a", 0.0365, 0.3134, 0.3067], ["Ge", "4a", 0.2912, 0.2487, 0.8813], ["Si", "4a", 0.0575, 0.2253, 0.7313], ["Si", "4a", 0.2225, 0.4915, 0.5391], ["Si", "4a", 0.2253, 0.0372, 0.2142], ["Si", "4a", 0.2659, 0.0753, 0.5196], ["Si", "4a", 0.3296, 0.4126, 0.2494], ["Si", "4a", 0.4901, 0.0439, 0.0367], ["O", "4a", 0.0317, 0.342, 0.6341], ["O", "4a", 0.096, 0.0158, 0.7082], ["O", "4a", 0.0969, 0.4263, 0.025], ["O", "4a", 0.1494, 0.3325, 0.812], ["O", "4a", 0.2024, 0.2757, 0.5003], ["O", "4a", 0.224, 0.0463, 0.9258], ["O", "4a", 0.2347, 0.0292, 0.1066], ["O", "4a", 0.2353, 0.2547, 0.2484], ["O", "4a", 0.2929, 0.3915, 0.9866], ["O", "4a", 0.2909, 0.4755, 0.6501], ["O", "4a", 0.31, 0.1039, 0.7808], ["O", "4a", 0.3582, 0.4499, 0.8373], ["O", "4a", 0.4004, 0.1137, 0.5488], ["O", "4a", 0.439, 0.176, 0.9485], ["O", "4a", 0.4428, 0.2939, 0.2584]], "relaxed_in": "r²SCAN", "starting_structure": "a measured one from the Crystallography Open Database"}, "values": {"electron_mass_mₑ": 0.5, "electron_masses_by_direction_mₑ": {"at 12° from the normal to the ab plane": 0.49, "along b": 0.5, "at 12° from a": 0.51}, "electron_density_of_states_mass_mₑ": 0.5, "effective_density_of_conduction_states_at_300_K_per_cm3": 8.7e+18, "conduction_bottom_at": "Γ", "distance_to_the_next_conduction_band_eV": 0.65, "hole_mass_mₑ": 11, "hole_masses_by_direction_mₑ": {"along b": 7.0, "at 4° from c": 8.6, "at 4° from the normal to the bc plane": "over 50"}, "hole_density_of_states_mass_mₑ": 10, "effective_density_of_valence_states_at_300_K_per_cm3": 8.4e+20, "valence_top_at": "zone-boundary point k = (0.5, 0.5, 0)", "distance_to_the_next_valence_band_eV": 0.0}, "ground_state": {"method": "r²SCAN", "program": "dft", "energy_above_hull_meV_per_atom": 0, "magnetic_order": "none"}, "notes_on_the_results": {"notes": ["Holes, whose edge lies at the zone-boundary point k = (0.5, 0.5, 0): 7.03 mₑ along b, 8.62 at 4° from c and 91 at 4° from the normal to the bc plane, with a harmonic mean of 11.1. Their density-of-states mass, with all bands and valleys, is 10.4 mₑ. At the edge's own wavevector, the next band lies 0.08 eV lower. Among the states within 0.1 eV of the edge, that vertical distance falls to zero."]}, "run_times": {"this_property": ["r²SCAN single point with band energies, 7 runs (48 atoms, 15 k-points): from 12 s (bands at 1 k-point) to 4.0 min (bands at 320 k-points) on 16 vCPUs (AMD EPYC), summing to 14 min.", "BoltzTraP2, band interpolation and Boltzmann transport (48 atoms, 10 bands, 315 irreducible k-points): 16 s on 4 vCPUs (AMD EPYC).", "Together these used 3.6 vCPU-hours."]}}